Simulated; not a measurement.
{"formula": "Ba2LaInTe5", "space_group": "Cmc2_1", "property": "band gap", "method": {"name": "HSE06, without phonons or spin–orbit coupling, but for the values that name the coupling", "program": "dft", "known_error": "In our tests on 150 semiconductors to which it gave 1 to 4 eV, HSE06 missed the measured gap by 0.3 eV on average, and was up to about 1 eV too narrow in ionic ones."}, "notes": ["The change that spin–orbit coupling makes to the gap is from HSE06 made self-consistent with it.", "In our tests on 16 gaps under 4 eV, HSE06 with the coupling was 0.2 eV narrower than measured on average, and it can be 1 eV narrower in an ionic crystal."], "structure": {"cell": {"a": 4.631, "b": 20.497, "c": 14.202}, "sites": [["Ba", "4a", 0, 0.1173, 0], ["Ba", "4a", 0, 0.1267, 0.3629], ["La", "4a", 0, 0.2083, 0.664], ["In", "4a", 0, 0.4439, 0.2479], ["Te", "4a", 0, 0.0449, 0.6323], ["Te", "4a", 0, 0.2929, 0.0118], ["Te", "4a", 0, 0.3129, 0.3241], ["Te", "4a", 0, 0.3604, 0.6796], ["Te", "4a", 0, 0.496, 0.9203]], "relaxed_in": "r²SCAN+rVV10", "starting_structure": "a calculated one from the Alexandria database"}, "values": {"band_gap_eV": 1.33, "gap_type": "direct", "valence_top_at": "Γ", "conduction_bottom_at": "Γ", "least_direct_gap_eV": 1.33, "band_gap_with_spin_orbit_eV": 1.09, "least_direct_gap_with_spin_orbit_eV": 1.09}, "ground_state": {"method": "r²SCAN+rVV10", "program": "dft", "energy_above_hull_meV_per_atom": 0, "band_gap_eV": 1.0, "band_gap_with_spin_orbit_eV": 0.79, "magnetic_order": "none"}, "run_times": {"this_property": ["HSE06 single point with band energies (18 atoms, 24 k-points, bands at 3 k-points): 62 s on 32 vCPUs (AMD EPYC).", "HSE06 single point (18 atoms, 10 k-points): 25 s on 32 vCPUs (AMD EPYC).", "HSE06+SOC single point (18 atoms, 10 k-points): 2.8 min on 32 vCPUs (AMD EPYC).", "Together these used 2.2 vCPU-hours."]}}